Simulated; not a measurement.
{"formula": "FeCoNiGa", "space_group": "F-43m", "property": "plasma frequency and Fermi velocity", "method": {"name": "r²SCAN", "program": "The DFT code and BoltzTraP2 26.3.1", "known_error": "In our tests on 28 metals, its plasma frequencies missed the measured ones by 13% in the median and were mostly too high, most of all in the magnets Fe and FeSn, at 1.7 and 2.6 times the measured."}, "notes": ["BoltzTraP2 interpolated the bands from 145 irreducible k-points. The sums over the Fermi surface are at 300 K, without spin–orbit coupling. The plasma frequency is Drude's, unscreened. All electrons are taken to have one mean free path λ, which isn't calculated. Correlations that make electrons heavier are left out.", "These are the figures of the magnetic order that is given, and can change much with that order.", "The remaining notes are on the crystal's structure and ground state.", "r²SCAN puts the magnetic metals Cr, Fe and Co too low in energy beside many of their compounds, so one that has been made can seem unstable, most of all where that element is among its competing phases.", "r²SCAN can give a metal moments that are too large, or that the real one lacks, and can choose the wrong order."], "caution": "The crystal's structure or ground state is in some doubt; see the notes after the results.", "structure": {"cell": {"a": 5.727}, "sites": [["Fe", "4a", 0, 0, 0], ["Co", "4c", 0.25, 0.25, 0.25], ["Ni", "4d", 0.75, 0.75, 0.75], ["Ga", "4b", 0.5, 0.5, 0.5]], "relaxed_in": "r²SCAN", "starting_structure": "a calculated one from the Alexandria database"}, "values": {"plasma_frequency_eV": 6.77, "rms_fermi_velocity_1e5_m_per_s": 6.81, "resistivity_times_mean_free_path_1e-16_ohm_m2": 9.87, "spin_polarisation_of_current_percent": 89}, "ground_state": {"method": "r²SCAN", "program": "dft", "energy_above_hull_meV_per_atom": 54, "magnetic_order": "ferromagnetic"}, "notes_on_the_results": {"notes": ["The mean plasma frequency is 6.58 eV for the majority spin and 1.59 eV for the minority spin, which add in squares. In these sums the two spins have 0.14 and 0.30 states per eV and atom, with root-mean-square velocities of 11.7 and 1.94 × 10⁵ m/s. With one relaxation time, the current's spin polarisation is 89%, in favour of the majority spin.", "The remaining notes are on the crystal's structure and ground state.", "The crystal's relaxation moved far from the starting structure.", "The crystal's relaxation began in space group I-4m2 with 4 atoms in the primitive cell, and ended within 0.03 Å of the higher symmetry of space group F-43m."]}, "run_times": {"this_property": ["r²SCAN single point with band energies, 3 runs (4 atoms, 17×17×17 k-mesh, spin-polarised): from 21 s (bands at 72 k-points) to 31 s (bands at 320 k-points) on 4 vCPUs (AMD EPYC), summing to 74 s.", "BoltzTraP2, band interpolation and Boltzmann transport, 2 runs (4 atoms, 5 bands): 15 s (145 irreducible k-points) and 17 s (72 irreducible k-points) on 4 vCPUs (AMD EPYC).", "Together these used 7.1 vCPU-minutes."]}}